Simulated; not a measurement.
{"formula": "V3Fe2Al2", "space_group": "R-3m", "property": "magnetic moments under pressure", "method": {"name": "r²SCAN, from cells of slightly less and more volume with the shape and atoms relaxed, at 0 K", "program": "dft", "known_error": "In our tests of r²SCAN on three strongly magnetic metals, the net moment's fall with pressure was within 12% of the measured one in two of them, but three times too small in YFe₂, and in 29 crystals whose d ln m/d ln V was 1 or more, another meta-GGA found no magnetic order in half, and typically differed by a factor of two in the rest."}, "notes": ["r²SCAN can give V, Cr or Mn moments that are too large, or that the real metal lacks, and may then make it far too soft. In one test, on ten metals in which a third or more of the atoms were of those elements and had at least 1 μB, three bulk moduli were 24 to 43% below the measured ones, and the rest within 18%.", "The remaining notes are on the crystal's structure and ground state.", "r²SCAN puts the magnetic metals Cr, Fe and Co too low in energy beside many of their compounds, so one that has been made can seem unstable, most of all where that element is among its competing phases.", "r²SCAN can give a metal moments that are too large, or that the real one lacks, and can choose the wrong order."], "structure": {"cell": {"a": 4.182, "c": 17.776}, "sites": [["V", "3a", 0, 0, 0], ["V", "6c", 0, 0, 0.1504], ["Fe", "6c", 0, 0, 0.284], ["Al", "6c", 0, 0, 0.4236]], "relaxed_in": "r²SCAN", "starting_structure": "a calculated one from the Alexandria database"}, "values": {"log_moment_slope_with_log_volume": 5.33, "hydrostatic_bulk_modulus_GPa": 101}, "ground_state": {"method": "r²SCAN", "program": "dft", "energy_above_hull_meV_per_atom": 32, "magnetic_order": "antiferromagnetic"}, "notes_on_the_results": {"notes": ["With 2% less and more volume (steps of 0.02 in ln V), and the shape and atoms relaxed, in the same magnetic order, the pressure changes by +1.91 and −2.13 GPa, which is a bulk modulus of 101 GPa. Each 1% of volume changes a by 0.35% and c by 0.30%.", "The integral of the spin density's size, which is 1.11 μB per atom, changes by −12.42% when squeezed and by +8.90% when stretched, so d ln m/d ln V is 5.33."]}, "run_times": {"this_property": ["r²SCAN relaxation in a fixed cell, 7 runs (14 atoms, 675 k-points, spin-polarised): from 11 s (1 step) to 42 s (4 steps) on 16 vCPUs, summing to 3.0 min."]}}